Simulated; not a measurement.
{"formula": "Lu2CoAl3", "space_group": "P6_3/mmc", "property": "surface energy and work function", "of": {"face": "(1 0 -1 0)", "termination": "Lu2Al, with 2 Al at 0.78 Å beneath it as cut"}, "method": {"name": "r²SCAN on a slab", "program": "dft", "known_error": "In our r²SCAN tests on four faces of Fe and Ni, work functions were 0.25 to 1.0 eV too low, and Fe's mean surface energy matched measurement; other magnets' are untested."}, "notes": ["The slab was started in the crystal's magnetic order, and no other was tried at the face.", "The surface stress is rough: in our test on one face of a metal, it went from 0.8 to 1.9 N/m with the mesh and the thickness.", "The moments are sizes, for each element's outermost atoms, however deep those lie. Each is within a sphere whose radius is about 0.4 of its atom's shortest bond, so a change in that bond at the face changes the value by that alone.", "The cut breaks 26.3 Lu–Al (3.05 to 3.15 Å), 8.8 Al–Al (2.73 Å), 8.8 Lu–Co (3.15 Å) and 8.8 Lu–Lu (3.25 Å) bonds per nm², for the two new faces together.", "The slab is bare and stoichiometric. A learned potential (PET-OMat) chose its cut and starting positions, from which r²SCAN relaxed it. A reconstruction may have been missed, and no other thickness was tried.", "The remaining notes are on the crystal's structure and ground state.", "r²SCAN can give a metal moments that are too large, or that the real one lacks, and can choose the wrong order."], "caution": "The crystal's structure or ground state is in some doubt; see the notes after the results.", "values": {"surface_energy_J_per_m2": 1.48, "work_function_eV": 3.4, "tensile_surface_stress_averaged_over_directions_N_per_m": 2.6, "outer_atoms_move_out_from_slab_middle_A": {"Al": 0.11, "Lu": -0.01}, "moment_within_spheres_of_topmost_atoms_μB": {"Co": 0.82}, "their_moment_within_spheres_in_the_crystal_μB": {"Co": 1.11}}, "structure": {"cell": {"a": 5.376, "c": 8.494}, "sites": [["Lu", "4f", "1/3", "2/3", 0.0576], ["Co", "2a", 0, 0, 0], ["Al", "6h", 0.8361, 0.6722, 0.25]], "relaxed_in": "r²SCAN", "starting_structure": "a calculated one from the Materials Project", "slab": {"atoms": 48, "thickness_A": 18.7, "surface_cell": {"a": 5.36, "b": 8.49, "gamma": 90.0}}}, "ground_state": {"method": "r²SCAN", "program": "dft", "energy_above_hull_meV_per_atom": 0, "magnetic_order": "antiferromagnetic"}, "notes_on_the_results": {"notes": ["The remaining notes are on the crystal's structure and ground state.", "Learned potentials relaxed some other structures of this formula and put them higher, and DFT didn't calculate them, so one may still be lower.", "A non-collinear magnetic order, of which none was calculated, is likely to be lower.", "In its magnetic order, a distortion strains the crystal by up to 0.2%, which is averaged out in the structure that is given."]}, "run_times": {"this_property": ["The learned potential PET-OMat, first guess at the structure, which DFT may not use (24 atoms): 9 s on 4 vCPUs (AMD EPYC).", "The learned potential PET-OMat, screening and relaxations of candidate slabs, 3 runs (at most 96 atoms): from 78 s (1 face) to 2.9 min (8 faces) on 16 vCPUs, summing to 5.8 min.", "r²SCAN relaxation in a fixed cell, 7 runs (spin-polarised, cell with vacuum): from 2.8 min (48 atoms, 35 k-points, 5 steps) to 15 min (72 atoms, 16 k-points, 6 steps) on 16 vCPUs (AMD EPYC), summing to 66 min.", "r²SCAN relaxation in a fixed cell (96 atoms, 16 k-points, spin-polarised, cell with vacuum, 5 steps): 11 min on 32 vCPUs (AMD EPYC).", "r²SCAN single point, 11 runs (spin-polarised): from 54 s (24 atoms, 539 k-points) to 19 min (72 atoms, 36 k-points, cell with vacuum) on 16 vCPUs (AMD EPYC), summing to 85 min.", "r²SCAN single point (96 atoms, 36 k-points, spin-polarised, cell with vacuum): 13 min on 32 vCPUs (AMD EPYC).", "Together these used 55 vCPU-hours.", "These runs were for 8 cuts of its faces together."]}}